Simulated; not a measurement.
{"material": "amorphous Cu₅₅Fe₂₁Al₁₉P₅", "nominal_atomic_percent": {"Al": 19.0, "Cu": 55.0, "Fe": 21.0, "P": 5.0}, "how_its_cells_were_made": "The learned potential PET-OMat-S 1.0 cooled 6 melts of about 100 atoms (starting temperature 1500 to 1700 K) at 16 to 56 K/ps, with its pressure corrected to DFT's, to 45% of their starting temperature, and then to 300 K in a few ps. VASP, in r²SCAN at one k-point, with collinear spin from a ferromagnetic start, then relaxed each glass's atoms and volume at 0 K. So fast a quench leaves more disorder than a real glass has, and the composition may really crystallise or unmix.", "cell": "Number 2 of 5. One cell's values scatter about the glass's.", "atoms_in_the_cell": {"Al": 19, "Cu": 56, "Fe": 21, "P": 5}, "structure": {"method": "A learned potential's quench, relaxed in r²SCAN by VASP.", "cubic_cell_side_angstrom": 10.759, "positions_angstrom": {"Al": [[8.48, 7.38, 7.33], [7.2, 3.48, 9.25], [6.6, 1.14, 7.87], [6.34, 5.92, 10.61], [5.26, 0.93, 1.24], [3.53, 7.86, 6.08], [5.83, 10.16, 9.74], [3.79, 3.63, 0.87], [10.68, 9.14, 3.92], [9.09, 2.42, 0.92], [10.39, 2.54, 6.97], [5.57, 4.04, 5.0], [7.51, 7.9, 4.75], [2.33, 5.22, 9.85], [2.16, 0.86, 4.14], [8.87, 5.9, 3.5], [2.83, 6.57, 3.34], [10.65, 10.58, 7.84], [10.14, 8.43, 9.51]], "Cu": [[4.01, 6.32, 0.6], [1.38, 7.24, 5.12], [2.64, 3.44, 3.12], [4.99, 2.62, 3.08], [8.01, 8.74, 10.76], [8.58, 8.58, 2.69], [0.69, 1.55, 9.31], [4.8, 9.3, 7.7], [10.45, 8.8, 1.15], [0.24, 7.03, 2.7], [6.9, 9.72, 6.54], [1.93, 5.29, 1.58], [2.82, 2.68, 9.52], [9.41, 9.34, 6.07], [2.87, 9.08, 3.89], [3.71, 8.9, 10.01], [9.03, 1.9, 8.85], [7.53, 3.15, 6.52], [4.01, 0.96, 7.92], [6.73, 6.79, 2.44], [10.74, 6.13, 8.58], [10.62, 0.79, 5.09], [1.41, 10.14, 2.23], [8.26, 10.04, 8.54], [0.71, 3.85, 8.71], [2.16, 7.91, 1.21], [9.61, 4.34, 10.18], [8.54, 6.45, 9.54], [4.81, 5.05, 2.66], [9.83, 6.93, 5.39], [7.87, 10.36, 4.34], [1.38, 9.71, 5.8], [5.99, 7.41, 6.64], [3.76, 9.8, 1.53], [5.33, 9.05, 4.74], [2.36, 9.67, 8.02], [5.66, 8.18, 0.48], [6.62, 7.97, 8.91], [1.82, 1.2, 6.86], [3.75, 10.55, 5.85], [5.21, 6.48, 4.57], [3.78, 2.31, 5.38], [8.54, 0.88, 6.43], [9.07, 4.57, 7.72], [7.6, 5.49, 5.62], [6.27, 9.59, 2.48], [0.3, 6.39, 0.21], [6.74, 5.52, 8.06], [1.77, 7.67, 9.43], [8.89, 6.77, 1.13], [4.59, 7.83, 2.57], [2.71, 3.6, 7.3], [6.12, 1.34, 5.29], [4.54, 0.3, 3.55], [0.43, 8.04, 7.27], [2.8, 1.41, 1.68]], "Fe": [[5.18, 2.09, 9.82], [1.35, 3.05, 5.24], [1.38, 10.05, 10.41], [2.93, 4.98, 5.23], [0.76, 5.01, 3.89], [0.14, 2.52, 3.0], [5.16, 3.16, 7.4], [4.74, 4.45, 9.36], [1.03, 3.28, 0.61], [9.61, 3.8, 4.83], [10.2, 4.54, 1.9], [4.58, 5.4, 6.9], [7.33, 1.16, 10.5], [7.21, 1.38, 2.59], [7.47, 3.66, 3.36], [4.3, 6.88, 8.74], [9.77, 0.41, 2.54], [0.47, 5.0, 6.33], [2.29, 6.15, 7.46], [6.34, 3.21, 0.96], [9.72, 0.05, 10.49]], "P": [[0.55, 1.11, 0.97], [7.92, 4.76, 1.4], [8.76, 1.78, 4.13], [8.08, 10.51, 1.35], [3.43, 0.43, 10.19]]}}, "density": {"method": "The volume that VASP's r²SCAN gave after the learned potential's quench.", "known_error": "Against 31 measured amorphous metals it was 3% high on average, and its root-mean-square error in a change was 9%.", "g_per_cm3": 7.2}}